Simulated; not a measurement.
{"formula": "Ca2In9Sn", "space_group": "P4/mmm", "property": "optical response and colour of a metal", "method": {"name": "r²SCAN", "program": "dft", "known_error": "In our tests on 21 metals, its reflectance near 633 nm missed the measured one by 4 percentage points in the median, but by 19 to 28 in copper, TiN and AuAl₂, and in an earlier test by 38 in VN."}, "notes": ["The spectrum is that of independent particles, without local fields or spin–orbit coupling. The free electrons' damping isn't calculated, but taken as 0.1 eV. The transitions between bands are smeared by 0.1 eV, and their lifetimes, which would smooth peaks and dips, are left out.", "A reflectance is a flat surface's at normal incidence, and the colour is that of its mirror reflection in daylight. They and ε are means over polarisations. The film is free-standing and has that mean ε, and the sunlight is AM1.5G. The sphere is far smaller than the wavelength, and a value for a range is a mean over photon energy.", "The lowest plasmon is taken as the first energy at which ε₁ rises through zero with an ε₂ under 2, or under 5 if that zero is sharp. The strongest peak of energy loss can lie far higher. Over 8 eV ε₁ often grazes zero, so the plasmon can be many eV wide, and another zero could have counted. Its energy hasn't been tested against measurement.", "The remaining notes are on the crystal's structure and ground state.", "r²SCAN puts grey tin, the reference for Sn, about 0.1 eV per atom too far below white tin, the metal (against the real difference in Mehl et al., arXiv:2010.07168). So a metal's formation energy can be about 0.1 eV too high for each Sn atom, as our fit to measured intermetallics also finds, with a wide scatter. That changes its energy above the hull only where elemental Sn is a competing phase."], "values": {"unscreened_plasma_energy_of_free_electrons_eV": 5.72, "least_unscreened_plasma_energy_over_polarisations_eV": 5.0, "polarisation_of_plasmon_and_onset": "across c", "lowest_plasmon_eV": 11.46, "interband_onset_eV": null, "reflectance_percent": {"450 nm": 82, "550 nm": 85, "633 nm": 86, "650 nm": 86}, "permittivity_at_633_nm": {"ε1": -32, "ε2": 17}, "interband_ε2": {"0.5 eV": 188, "0.75 eV": 132, "1 eV": 88, "1.25 eV": 56, "1.5 eV": 36, "2 eV": 15, "3 eV": 7.4, "5 eV": 2.6}, "plasmonic_quality_−ε1/ε2_at_633_nm": 2.0, "colour_CIELAB": {"L*": 94, "a*": 0, "b*": 2, "C*": 2}, "sunlight_absorbed_by_an_opaque_piece_percent": 15, "daylight_through_a_10_nm_film_percent": 18, "width_of_hyperbolic_range_eV": 0.0, "absorption_of_a_small_sphere_in_water_um2_per_um3": {"400 to 700 nm": 7.6, "700 to 1350 nm": 1.3}, "mean_interband_ε2_from_800_to_2500_nm": 93}, "structure": {"cell": {"a": 4.71, "c": 14.156}, "sites": [["Ca", "2g", 0, 0, 0.3336], ["In", "1c", 0.5, 0.5, 0], ["In", "2e", 0, 0.5, 0.5], ["In", "2h", 0.5, 0.5, 0.338], ["In", "4i", 0, 0.5, 0.1656], ["Sn", "1a", 0, 0, 0]], "relaxed_in": "r²SCAN", "starting_structure": "a calculated one from the Alexandria database"}, "ground_state": {"method": "r²SCAN", "program": "dft", "energy_above_hull_meV_per_atom": 65, "magnetic_order": "none"}, "notes_on_the_results": {"notes": ["The free electrons' plasma energy is 5.72 eV (6.1 across c and 5.0 along c). The plasmon is given for light polarised across c, where the crystal conducts best. With the transitions between bands, the lowest plasmon lies at 11.46 eV, where that polarisation's ε₁ rises through zero and ε₂, with the free electrons' part, is 0.12.", "For light polarised across c, the ε₂ of the transitions between bands is already over 1 at 0.3 eV, the lowest energy that is looked at, so no onset is given. A clear window, in which it stays under 1 just above the plasmon, is looked for only where the plasmon lies under 5 eV.", "At 633 nm, depending on the polarisation, it reflects 85% across c and 88% along c, a contrast of 3 points.", "The absorption of a small sphere of it in water has no strong, clear peak between 0.5 and 5 eV, but rises to 153 μm² per μm³ by 5 eV. The sphere's plasmon needs ε₁ near −3.5 and a small ε₂."]}, "run_times": {"this_property": ["r²SCAN single point with independent-particle optics (12 atoms, 243 k-points, 175 bands, k·p interpolation between the k-points): 2.4 min on 4 vCPUs (AMD EPYC)."]}}